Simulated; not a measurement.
{"formula": "RbSn2(PO4)3", "space_group": "R-3", "property": "point defect", "of": {"defect": "C on O's site", "site": ["O", "18f", 0.0392, 0.2174, 0.1965]}, "method": {"name": "DD-RSH-CAM supercell at one k-point, with the atoms held where r²SCAN left them after a search in PBEsol, and corrected for its size", "program": "VASP 6.6.1, with our DFT code for the band gap and the permittivities, and pydefect 0.10.1 for the correction", "known_error": "Four deep acceptors' levels were 0.4 to 1.2 eV deeper than measured."}, "notes": ["Only the nearest neighbours are listed, so longer bonds may be left out.", "In our tests on nine oxides of Zn, Cd or main-group metals, DD-RSH-CAM's gap was always wider than the measured one, by 0.7 eV on average. So this gap may be too wide, and levels may lie nearer one edge or both than is given.", "The remaining notes are on the crystal's structure and ground state.", "The gap in r²SCAN is typically 20 to 30% too narrow, by our tests."], "caution": "Some of these results are doubtful; see the notes after them.", "structure": {"cell": {"a": 8.332, "c": 24.115}, "sites": [["Rb", "3a", 0, 0, 0], ["Rb", "3b", 0, 0, 0.5], ["Sn", "6c", 0, 0, 0.1493], ["Sn", "6c", 0, 0, 0.3443], ["P", "18f", 0.0017, 0.2894, 0.2505], ["O", "18f", 0.0299, 0.8265, 0.0955], ["O", "18f", 0.0392, 0.2174, 0.1965], ["O", "18f", 0.0743, 0.8557, 0.3964], ["O", "18f", 0.0896, 0.8593, 0.7042]], "relaxed_in": "r²SCAN", "starting_structure": "a measured one from the Crystallography Open Database"}, "values": {"host_band_gap_eV": 8.32, "stable_charges": [2, 0, -1, -2], "transition_levels": [{"charges": "+2/0", "above_valence_band_eV": 5.0, "below_conduction_band_eV": 3.32}, {"charges": "0/-1", "above_valence_band_eV": 5.15, "below_conduction_band_eV": 3.17}, {"charges": "-1/-2", "above_valence_band_eV": 6.71, "below_conduction_band_eV": 1.6}]}, "ground_state": {"method": "r²SCAN", "program": "our DFT code", "energy_above_hull_meV_per_atom": 0, "magnetic_order": "none"}, "notes_on_the_results": {"notes": ["Charges from +2 to −2 were calculated, in a supercell of 108 atoms whose images lie 9.4 Å apart. There, at one mean-value k-point, away from Γ, VASP relaxed 18 defect structures with PBEsol, and then, with r²SCAN, the best at each charge that the defect held. A relaxation stops, often at its first step in the second functional, once it is predicted to gain under 4 meV more in the first or 8 meV in the second, and that gain is counted. One that runs out of steps may have up to 50 meV left. The size correction (after Kumagai and Oba) uses a static permittivity of 6.7. Of three sites it is on the one that is lowest at a charge of −2, by 1.03 and 1.10 eV in PBEsol. Its other charges were started only there, and on another site its levels may differ. Of the four sites that O has, only three were calculated.", "VASP then ran DD-RSH-CAM on five of the defect's structures and on the perfect cell, with the atoms held. Those are the states that were stable in r²SCAN or might become so, and the hybrid hasn't tested any other charge. The valence-band top is the perfect cell's highest level, moved by r²SCAN's step from its k-point to the true top, and the gap of 8.3 eV is DD-RSH-CAM's by our DFT code. These values leave out spin–orbit coupling, which hardly changes the ground state's gap. DD-RSH-CAM's share of exact exchange falls from 100% at short range to 36% at long range, which is the inverse of the crystal's electronic permittivity, and is half way between at 0.3 Å.", "As the Fermi level rises through the gap, the defect's charge goes from +2 to 0, then −1, then −2. (+2/0) lies 5.00 eV above the valence-band top and 3.32 eV below the conduction-band bottom. It takes more than one electron at once (negative U), and there the charge +1 lies 0.55 eV higher. (0/−1) lies 5.15 eV above the valence-band top and 3.17 eV below the conduction-band bottom. (−1/−2) lies 6.71 eV above the valence-band top and 1.60 eV below the conduction-band bottom.", "Counting from the valence-band top, the study from r²SCAN's energies, in HSE06's gap of 5.7 eV, has (+2/−1) at 3.13 eV; (−1/−2) at 4.83 eV. That puts (+2/−1) 2.58 eV and (−1/−2) 0.87 eV below HSE06's conduction-band bottom.", "At a charge of −2, it has 1 P at 1.69 Å and 2 Sn at 2.08 to 2.25 Å, where O had 1 P at 1.53 Å and 1 Sn at 2.02 Å, and lies 0.9 Å off the site, and one O atom has moved 0.7 Å away from the defect's site. At a charge of −1, with one unpaired electron and 76% of the atoms' spin on one C, it has 1 P at 1.75 Å and 2 Sn at 2.15 to 2.41 Å, where O had 1 P at 1.53 Å and 1 Sn at 2.02 Å, and lies 0.9 Å off the site. At a charge of 0, it has 1 P at 1.70 Å and 1 Sn at 2.13 Å, where O had 1 P at 1.53 Å and 1 Sn at 2.02 Å, and lies 0.3 Å off the site. At a charge of +2, it has 2 O at 1.39 to 1.43 Å and 1 Sn at 2.13 Å, where O had 1 P at 1.53 Å and 1 Sn at 2.02 Å (of which 1 P is now 1.96 Å away), and lies 1.3 Å off the site, and 3 O atoms have moved 0.7 to 0.8 Å off their sites.", "At a charge of 0, DD-RSH-CAM leaves a force of 1.2 eV/Å, net of any in the perfect cell, on an atom, so that state might gain up to some tenths of an eV by relaxing."]}, "run_times": {"this_property": ["Our DFT code, r²SCAN DFPT permittivity and Born charges with their ground state (36 atoms, 25 k-points, further k-points of its own for the field's response): 18 s on 16 vCPUs (AMD EPYC).", "Our DFT code, RPA@r²SCAN dielectric matrix at one q-point with its ground state (36 atoms, 1 k-point, 2,016 empty bands, 150 eV screening cutoff): 42 s on 16 vCPUs (AMD EPYC).", "Our DFT code, DD-RSH-CAM single point (36 atoms, 16 k-points): 67 s on 16 vCPUs (AMD EPYC).", "Our DFT code, r²SCAN single point (36 atoms, 25 k-points): 11 s on 4 vCPUs (AMD EPYC).", "Our DFT code, HSE06 single point (36 atoms, 16 k-points): 59 s on 16 vCPUs (AMD EPYC).", "Our DFT code, r²SCAN single point with band energies (36 atoms, 50 k-points, bands at 4 k-points): 9 s on 16 vCPUs (AMD EPYC).", "Our DFT code, r²SCAN DFPT Γ-point phonons, permittivity and Born charges with their ground state (36 atoms, 25 k-points, further k-points of its own for the field's response): 83 s on 16 vCPUs (AMD EPYC).", "pydefect, finite-size charge corrections, 22 runs: 2 to 4 s each on 4 vCPUs (AMD EPYC), summing to 62 s.", "Its runs, timed or not, include those on the perfect crystal, and the semilocal search for the defect's structures."]}}